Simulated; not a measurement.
{"layers_of": "Al(CH3)", "formula": "AlCH3", "series": "Only the coverage changes.", "face": "Mo(110)", "about": "Part of a network of reactions for the thermal atomic layer deposition of Mo on itself. The slab was cut from the crystal at rev-vdW-DF2's lattice (a = 3.149 Å), and is 6.7 Å thick, with its lowest 50% of atoms held. In rev-vdW-DF2's tests of this slab with Cl, CO and an adatom, a finer k-mesh than the energies' moved an energy of adsorption by up to 0.03 eV (1.5%), a wider cell (where the site was the same) by 0.02 eV (0.8%), and more held layers by 0.02 eV (0.9%), where the percentages are of those energies' mean size. ", "method": "Plane-wave PAW DFT in our DFT code. rev-vdW-DF2 made the structures and vibrations, from starts that learned potentials proposed, and r²SCAN+rVV10, optB88-vdW and RPBE are single points on those structures. optB88-vdW is close kin to rev-vdW-DF2, so their agreement shows little. RPBE has no dispersion, so it binds large fragments too weakly, to the slab and to each other. A star marks what is adsorbed. Energies are electronic, with no zero-point energy unless they say so. PET-MAD ran with D3 dispersion. The slab is Mo64, with its lowest 32 atoms held, in a cell of 1.12 nm² by 25 Å, with a dipole correction. Its k-mesh is 2×2 shifted for structures and 3×3 for energies, which are extrapolated from a Gaussian smearing of 0.2 eV. Each energy had a search for lower electronic states. rev-vdW-DF2's also tested for a magnet, and the other methods have spin only where it found one. Each layer is the lowest that was found with every copy whole and touching the slab, and with no atom of the slab over about 1.8 Å from its site. It has to repeat with the cell, so an order that doesn't fit is missed. Copies may not come within bonding distance, of about 1.25 single bonds, except by metal, Si or B atoms, or as bare P. Nothing here tests a layer against breaking up, or against a compound of the film.", "known_errors": ["Against 9 binding energies of H, O and small molecules on Ru, Rh and Ir, derived from measurements, the mean absolute error was 0.33 eV (29% of the mean size) in rev-vdW-DF2, 0.49 (43%) in r²SCAN+rVV10, 0.33 (29%) in optB88-vdW and 0.29 (25%) in RPBE. In rev-vdW-DF2, all of them were too strong. RPBE's error is mostly that of NH₃ and two alkanes, which it binds too weakly or not at all. In rev-vdW-DF2, 7 differences between them of over 0.2 eV (0.61 on average) were 25% off, and 100% had the right sign. So rev-vdW-DF2 missed our pass mark (0.2 eV and 25%, with differences under 50% off and 85% right in sign). Trends between faces are barely tested. No measured case had a halogen, a precursor or a large ligand, or was on Mo or a compound.", "Against the 7 densest layers seen in vacuum on Ru and Rh, the mean absolute error was 0.10 of a layer (17% of the mean size) in rev-vdW-DF2, 0.14 (23%) in r²SCAN+rVV10, 0.10 (17%) in optB88-vdW and 0.08 (14%) in RPBE. Ours end where one more molecule binds by under 30 kT, partly at assumed temperatures, and Cl's and Br's were 56% and 31% too dense in rev-vdW-DF2, though slow sticking may limit the measured ones. Against 2 measured falls of binding with coverage on Ru, the mean absolute error was 0.18 eV (41% of the mean size) in rev-vdW-DF2, 0.15 (34%) in r²SCAN+rVV10, 0.18 (40%) in optB88-vdW and 0.07 (16%) in RPBE. So rev-vdW-DF2 met our pass mark (20% in the layers, and 0.2 eV and 50% in the falls). No measured case was of a large ligand, or on Mo or a compound.", "For 42 random fragments and faces, a search twice as long from another seed differed by 0.010 eV a copy on average over 216 counts (4% of their mean change with coverage), and 0.24 at worst, where no atom of the slab had moved by over 0.8 Å. Where one had, it was 0.037 eV a copy on average over 69 counts (11% of their mean change with coverage), and 0.23 at worst.", "In 54 random cases with no spin in the narrower cells, VASP's r²SCAN+rVV10 gave the changes in a copy's mean energy with coverage within 0.011 eV of this program's on average (2.4% of their mean size), and 0.05 eV at worst."], "search": "At each count the learned potential PET-MAD began 80 to 96 relaxations, of ordered and random arrangements and of changes to the lowest. Another learned potential also ranked the lowest, with short anneals. DFT relaxed up to 4 of each count, and a lower one may exist.", "reaction": "Al(solid) + CH4(g) → Al(CH3)* + 0.5 H2(g)", "how_to_read": "A further copy's energy is the mean for those added since the row before. Structures have z from the clean slab's highest atom, and leave out H. Distances between copies leave out H. Only the last listed copy vibrates, with everything else still, and it needn't be a typical one.", "clean_face_in_rev-vdW-DF2": {"sides_Å": [[10.91, 0.0], [-3.64, 10.28]], "repeats_of_its_smallest_cell": 16, "work_function_eV": 4.84, "highest_atoms_Å": "Mo 0.00 0.00 -2.14; Mo -0.91 2.57 -2.14; Mo -1.82 5.14 -2.14; Mo -2.73 7.71 -2.14; Mo 2.73 0.00 -2.14; Mo 1.82 2.57 -2.14; Mo 0.91 5.14 -2.14; Mo 0.00 7.71 -2.14; Mo 5.45 0.00 -2.14; Mo 4.54 2.57 -2.14; Mo 3.64 5.14 -2.14; Mo 2.73 7.71 -2.14; Mo 8.18 0.00 -2.14; Mo 7.27 2.57 -2.14; Mo 6.36 5.14 -2.14; Mo 5.45 7.71 -2.14; Mo 0.91 1.28 0.00; Mo 0.00 3.86 0.00; Mo -0.91 6.43 0.00; Mo -1.82 9.00 0.00; Mo 3.64 1.29 0.00; Mo 2.73 3.86 0.00; Mo 1.82 6.43 0.00; Mo 0.91 9.00 0.00; Mo 6.36 1.29 0.00; Mo 5.45 3.86 0.00; Mo 4.54 6.43 0.00; Mo 3.64 9.00 0.00; Mo 9.09 1.29 0.00; Mo 8.18 3.86 0.00; Mo 7.27 6.43 0.00; Mo 6.36 9.00 0.00"}, "layers": [{"copies": 1, "per_nm²": 0.9, "each_further_copy_eV": {"rev-vdW-DF2": -0.63, "r²SCAN+rVV10": -0.65, "optB88-vdW": -0.73, "RPBE": -0.35, "range": "0.38 eV, 64% of their mean size (0.10 eV without RPBE)", "signs": "agree"}, "in_rev-vdW-DF2": {"copies_by_their_bonds": {"Al to 4 Mo": 1}, "bonds_to_the_slab_Å": {"Al–Mo": "2.65 to 3.00"}, "mean_bader_charge_e": 0.49, "work_function_eV": 4.76, "largest_move_of_a_slab_atom_Å": 0.06, "the_last_copy's_wavenumbers_cm-1": "46 59 74 104 147 220 615 622 627 1155 1392 1393 2933 3016 3017", "structure_Å": "Al -0.91 2.57 2.09; C -0.91 2.56 4.06"}}, {"copies": 4, "per_nm²": 3.6, "each_further_copy_eV": {"rev-vdW-DF2": -0.9, "r²SCAN+rVV10": -0.97, "optB88-vdW": -0.99, "RPBE": -0.52, "range": "0.47 eV, 56% of their mean size (0.09 eV without RPBE)", "signs": "agree"}, "mean_of_all_copies_eV": {"rev-vdW-DF2": -0.84, "r²SCAN+rVV10": -0.89, "optB88-vdW": -0.92, "RPBE": -0.48}, "in_rev-vdW-DF2": {"copies_by_their_bonds": {"Al to 4 Mo": 4}, "bonds_to_the_slab_Å": {"Al–Mo": "2.61 to 3.17"}, "to_the_nearest_other_copy_Å": "3.00", "contacts_of_bonding_length_between_copies": {"Al–Al": 3}, "mean_bader_charge_e": 0.48, "work_function_eV": 4.73, "largest_move_of_a_slab_atom_Å": 0.09, "the_last_copy's_wavenumbers_cm-1": "64 86 109 125 177 230 617 626 635 1156 1391 1395 2934 3011 3022", "structure_Å": "Al -0.17 7.80 2.14; C -0.33 8.25 4.06; Al 8.98 5.14 2.14; C 8.55 4.95 4.05; Al 1.08 5.05 2.14; C 1.24 4.60 4.06; Al 2.83 7.72 2.14; C 3.26 7.93 4.05"}}, {"copies": 6, "per_nm²": 5.3, "each_further_copy_eV": {"rev-vdW-DF2": -0.83, "r²SCAN+rVV10": -0.91, "optB88-vdW": -0.91, "RPBE": -0.29, "range": "0.62 eV, 84% of their mean size (0.08 eV without RPBE)", "signs": "agree"}, "mean_of_all_copies_eV": {"rev-vdW-DF2": -0.83, "r²SCAN+rVV10": -0.9, "optB88-vdW": -0.92, "RPBE": -0.42}, "in_rev-vdW-DF2": {"copies_by_their_bonds": {"Al to 4 Mo": 6}, "bonds_to_the_slab_Å": {"Al–Mo": "2.60 to 3.23"}, "to_the_nearest_other_copy_Å": "2.93 to 2.98", "contacts_of_bonding_length_between_copies": {"Al–Al": 8}, "mean_bader_charge_e": 0.45, "work_function_eV": 4.76, "largest_move_of_a_slab_atom_Å": 0.15, "the_last_copy's_wavenumbers_cm-1": "98 135 153 182 191 234 599 633 635 1150 1391 1394 2933 3009 3030", "structure_Å": "Al 2.91 -0.17 2.15; C 3.57 -0.26 4.01; Al 0.98 5.44 2.15; C 1.23 6.01 4.02; Al 1.75 2.58 2.19; C 1.80 2.72 4.17; Al -2.66 7.70 2.19; C -2.70 7.56 4.17; Al 9.02 4.84 2.15; C 8.76 4.27 4.02; Al 7.09 10.45 2.15; C 6.44 10.54 4.01"}}, {"copies": 8, "per_nm²": 7.1, "each_further_copy_eV": {"rev-vdW-DF2": -0.97, "r²SCAN+rVV10": -1.03, "optB88-vdW": -1.05, "RPBE": -0.35, "range": "0.70 eV, 82% of their mean size (0.08 eV without RPBE)", "signs": "agree"}, "mean_of_all_copies_eV": {"rev-vdW-DF2": -0.87, "r²SCAN+rVV10": -0.93, "optB88-vdW": -0.95, "RPBE": -0.4}, "in_rev-vdW-DF2": {"copies_by_their_bonds": {"Al to 4 Mo": 6, "Al to 3 Mo": 2}, "bonds_to_the_slab_Å": {"Al–Mo": "2.60 to 3.26"}, "to_the_nearest_other_copy_Å": "2.98 to 3.08", "contacts_of_bonding_length_between_copies": {"Al–Al": 11}, "mean_bader_charge_e": 0.45, "work_function_eV": 4.71, "largest_move_of_a_slab_atom_Å": 0.12, "the_last_copy_is_bonded": "Al to 4 Mo", "the_last_copy's_wavenumbers_cm-1": "95 137 167 180 224 240 598 633 634 1148 1392 1397 2930 3005 3023", "structure_Å": "Al 9.89 2.53 2.22; C 9.83 2.57 4.21; Al 4.41 10.39 2.14; C 3.76 10.39 4.01; Al 5.53 7.57 2.14; C 5.12 7.06 4.01; Al 8.83 5.42 2.20; C 8.42 5.55 4.13; Al -3.41 10.05 2.19; C -3.21 9.69 4.14; Al -0.16 7.95 2.15; C 0.10 8.50 4.04; Al 0.99 5.20 2.17; C 1.36 5.42 4.11; Al 2.03 2.37 2.16; C 2.78 2.30 3.98"}}, {"copies": 10, "per_nm²": 8.9, "each_further_copy_eV": {"rev-vdW-DF2": -0.68, "r²SCAN+rVV10": -0.78, "optB88-vdW": -0.75, "RPBE": 0.22, "range": "1.00 eV, 165% of their mean size (0.10 eV without RPBE)", "signs": "differ, but only by RPBE's"}, "mean_of_all_copies_eV": {"rev-vdW-DF2": -0.83, "r²SCAN+rVV10": -0.9, "optB88-vdW": -0.91, "RPBE": -0.28}, "in_rev-vdW-DF2": {"copies_by_their_bonds": {"Al to 4 Mo": 8, "Al to 3 Mo": 2}, "bonds_to_the_slab_Å": {"Al–Mo": "2.62 to 3.28"}, "to_the_nearest_other_copy_Å": "2.96 to 3.05", "contacts_of_bonding_length_between_copies": {"Al–Al": 13}, "mean_bader_charge_e": 0.48, "work_function_eV": 4.8, "largest_move_of_a_slab_atom_Å": 0.15, "the_last_copy_is_bonded": "Al to 3 Mo", "the_last_copy's_wavenumbers_cm-1": "141 160 169 223 244 272 588 616 627 1148 1394 1401 2955 3030 3070", "structure_Å": "Al 0.88 12.81 2.23; C 0.79 12.68 4.22; Al 3.58 5.34 2.19; C 3.62 5.52 4.16; Al 8.95 5.28 2.12; C 8.72 5.62 4.06; Al 6.95 10.38 2.17; C 6.46 10.60 4.07; Al -0.93 10.26 2.20; C -1.13 9.98 4.16; Al 1.49 2.78 2.19; C 0.88 3.16 4.04; Al 5.63 7.63 2.12; C 6.03 7.53 4.06; Al 3.84 12.87 2.19; C 4.00 12.97 4.16; Al 0.20 7.44 2.17; C 0.57 7.05 4.07; Al 2.13 10.04 2.19; C 2.69 9.60 4.04"}}, {"copies": 11, "per_nm²": 9.8, "each_further_copy_eV": {"rev-vdW-DF2": 0.75, "r²SCAN+rVV10": 0.49, "optB88-vdW": 0.85, "RPBE": 1.75, "range": "1.26 eV, 131% of their mean size (0.36 eV without RPBE)", "signs": "agree"}, "mean_of_all_copies_eV": {"rev-vdW-DF2": -0.69, "r²SCAN+rVV10": -0.77, "optB88-vdW": -0.75, "RPBE": -0.09}, "in_rev-vdW-DF2": {"copies_by_their_bonds": {"Al to 4 Mo": 9, "Al to 3 Mo": 2}, "bonds_to_the_slab_Å": {"Al–Mo": "2.62 to 3.32"}, "to_the_nearest_other_copy_Å": "2.94 to 3.06", "contacts_of_bonding_length_between_copies": {"Al–Al": 22}, "mean_bader_charge_e": 0.47, "work_function_eV": 4.78, "largest_move_of_a_slab_atom_Å": 0.1, "the_last_copy_is_bonded": "Al to 4 Mo", "the_last_copy's_wavenumbers_cm-1": "140 192 217 255 306 453 585 607 646 1155 1407 1432 3013 3089 3106", "structure_Å": "Al 7.81 7.88 2.18; C 7.54 8.07 4.12; Al 6.09 5.31 2.18; C 5.71 5.54 4.11; Al 4.26 2.81 2.17; C 3.83 2.71 4.09; Al -0.06 7.86 2.18; C -0.39 8.14 4.12; Al 9.10 5.13 2.20; C 9.22 4.99 4.18; Al 7.29 2.57 2.21; C 7.36 2.65 4.20; Al 5.36 -0.02 2.19; C 5.19 0.05 4.16; Al 10.35 2.34 2.16; C 11.21 1.75 3.84; Al 4.80 10.11 2.21; C 4.93 10.17 4.19; Al 2.95 7.56 2.19; C 3.11 7.42 4.15; Al 1.15 4.99 2.20; C 1.30 4.98 4.18"}}, {"copies": 12, "per_nm²": 10.7, "each_further_copy_eV": {"rev-vdW-DF2": 0.54, "r²SCAN+rVV10": 0.34, "optB88-vdW": 0.59, "RPBE": 1.59, "range": "1.25 eV, 163% of their mean size (0.25 eV without RPBE)", "signs": "agree"}, "mean_of_all_copies_eV": {"rev-vdW-DF2": -0.58, "r²SCAN+rVV10": -0.68, "optB88-vdW": -0.64, "RPBE": 0.05}, "in_rev-vdW-DF2": {"copies_by_their_bonds": {"Al to 4 Mo": 8, "Al to 3 Mo": 4}, "bonds_to_the_slab_Å": {"Al–Mo": "2.63 to 3.32"}, "to_the_nearest_other_copy_Å": "2.94 to 3.01", "contacts_of_bonding_length_between_copies": {"Al–Al": 28}, "mean_bader_charge_e": 0.48, "work_function_eV": 4.82, "largest_move_of_a_slab_atom_Å": 0.09, "the_last_copy_is_bonded": "Al to 4 Mo", "the_last_copy's_wavenumbers_cm-1": "152 190 203 295 363 402 584 603 623 1155 1431 1435 3070 3150 3166", "structure_Å": "Al 7.91 7.90 2.20; C 7.70 7.93 4.16; Al 6.09 5.32 2.20; C 5.85 5.39 4.17; Al 4.31 2.74 2.14; C 3.78 3.09 4.00; Al 2.42 0.24 2.20; C 2.33 0.54 4.16; Al -0.03 7.75 2.20; C -0.08 7.90 4.18; Al 9.09 5.12 2.20; C 9.11 4.98 4.18; Al 7.30 2.56 2.19; C 7.16 2.52 4.17; Al 5.46 -0.01 2.20; C 5.58 0.02 4.18; Al 10.31 2.34 2.19; C 10.53 2.03 4.13; Al 4.82 10.07 2.18; C 5.25 9.87 4.09; Al 2.98 7.52 2.18; C 3.30 7.36 4.12; Al 1.15 4.98 2.22; C 1.22 4.99 4.20"}}], "denser_layers": "With 16 copies DFT's relaxations left no such layer: two copies came within bonding distance (1 start). So the last row is where the search ended, and a real layer may saturate before or after it.", "unevenness": "In rev-vdW-DF2 these counts lie above patches of a thinner and a denser layer: 6 (0.21 eV a cell). Either the copies gather into islands, or the cell or the search missed a lower arrangement.", "whether_the_methods_agree_on_further_copies": {"margin_eV": 0.05, "on_each_member's_sign": {"agree": 6, "disagree": 1}, "on_each_pair's_order": {"agree": 17, "disagree": 3, "too_close_to_tell": 1}}, "run_times": ["a search for a fragment's layers with the learned potential PET-MAD (144 atoms): 2,972 s on 16 vCPUs (AMD EPYC).", "anneals by molecular dynamics, and relaxations with a learned potential, and not DFT, 8 runs (69 to 144 atoms): 86 to 133 s each on one shared H100.", "relaxations with a learned potential, and not DFT, 8 runs (69 to 144 atoms): 1 to 3 s each on one shared H100.", "rev-vdW-DF2 relaxation of a slab in our DFT code, 30 runs (64 to 144 atoms): 29 to 743 s each on 16 vCPUs (AMD EPYC, Intel Xeon).", "rev-vdW-DF2 single point on a slab in our DFT code, with a search for lower electronic states, 9 runs (64 to 124 atoms): 20 to 447 s each on 16 vCPUs (AMD EPYC, Intel Xeon).", "r²SCAN+rVV10 single point on a slab in our DFT code, with a search for lower electronic states, 8 runs (64 to 124 atoms): 132 to 263 s each on 16 vCPUs (AMD EPYC).", "optB88-vdW single point on a slab in our DFT code, with a search for lower electronic states, 8 runs (64 to 124 atoms): 41 to 69 s each on 16 vCPUs (AMD EPYC).", "RPBE single point on a slab in our DFT code, with a search for lower electronic states, 8 runs (64 to 124 atoms): 32 to 60 s each on 16 vCPUs (AMD EPYC).", "rev-vdW-DF2 force constants of an adsorbate by finite differences in our DFT code, 7 runs (69 to 124 atoms): 392 to 559 s each on 16 vCPUs (AMD EPYC)."]}